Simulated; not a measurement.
{"formula": "CaV2O6", "space_group": "C2/m", "property": "Bader charges", "method": {"name": "r²SCAN, with Bader's analysis of the density", "program": "our DFT code", "known_error": "In our tests on over 100 crystals, our DFT code's and VASP's mean charges of an element differed by 0.01 e in the median, and by about 0.3 e at most, in perchlorates, where our DFT code's match a calculation with all the electrons."}, "notes": ["Sites are numbered by element in the order of the structure's list, and are given only where an element's atoms differ by 0.05 e or more.", "A Bader charge is not an oxidation state: in a salt it's usually smaller, and in an alloy it also counts how the atoms share the space.", "Our own script averages the atoms' charges, and gives any maximum of the density on a bond between two like atoms of a non-metal or metalloid to those atoms.", "The remaining notes are on the crystal's structure and ground state.", "A crystal with this formula and space group has been made, but this one began from another, predicted structure, and needn't have the same arrangement of atoms.", "In our tests on thirteen oxides of pentavalent V, the gap in r²SCAN was from 13% narrower than the measured one to 30% wider, and more often wider."], "caution": "The crystal's structure or ground state is in some doubt; see the notes after the results.", "structure": {"cell": {"a": 10.111, "b": 3.636, "c": 7.131, "beta": 103.51}, "sites": [["Ca", "2a", 0, 0, 0], ["V", "4i", 0.2362, 0, 0.6712], ["O", "4i", 0.0901, 0, 0.7282], ["O", "4i", 0.246, 0, 0.3964], ["O", "4i", 0.36, 0, 0.874]], "relaxed_in": "r²SCAN", "starting_structure": "a calculated one from the Alexandria database"}, "values": {"mean_charges_e": {"Ca": 1.66, "V": 2.31, "O": -1.05}, "charges_of_unlike_sites_e": {"O1": -0.92, "O2": -1.15, "O3": -1.07}, "mean_basin_volumes_Å3": {"Ca": 12.0, "V": 7.2, "O": 16.6}}, "ground_state": {"method": "r²SCAN", "program": "our DFT code", "energy_above_hull_meV_per_atom": 0, "magnetic_order": "none"}, "notes_on_the_results": {"notes": ["The remaining notes are on the crystal's structure and ground state.", "Only estimates put some other structures of this formula higher, so one may still be lower. They rest partly on stored DFT results in our DFT code's r²SCAN and our DFT code's r²SCAN+rVV10, shifted by a fit to the scale of our DFT code's r²SCAN, and partly on a structure that a learned potential relaxed, and DFT didn't."]}, "run_times": {"this_property": ["Our DFT code, r²SCAN single point with Bader charges (9 atoms, 300 k-points): 10 s on 4 vCPUs (AMD EPYC)."]}}